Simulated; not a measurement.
{"material": "amorphous Ta₅₅Hf₂₇Zr₁₀Nb₈ oxide", "family": "optical oxide films and glasses", "design": {"base": "Ta", "second": "Hf", "second_percent": 27, "third": "Nb", "third_percent": 8, "fourth": "Zr", "fourth_percent": 10}, "nominal_atomic_percent": {"Hf": 8.14, "Nb": 2.41, "O": 69.83, "Ta": 16.59, "Zr": 3.02}, "method": "One cell of this glass, which learned potentials quenched from the melt and DFT then relaxed. One cell's values scatter about the glass's. Springs kept the hot anions from pairing. So fast a quench leaves more disorder than a real glass has, and the composition may really crystallise or unmix. VASP then calculated the cells in r²SCAN+rVV10 at one k-point, without spin. A cell counts as relaxed if no force is over 0.15 eV/Å. A learned potential proposes how the ions follow a strain or a field, and directions in which it slides are pinned. That can leave one cell's modulus a fifth too high. The moduli are Voigt's averages, an upper bound. Neighbours are counted within 1.32 times the cation's usual distance to its three nearest anions, and their means are over the cations. The mean bond length averages each kind of bond's median. The formation energy is from the elements' crystals and molecules, whose runs had their own cutoff and k-meshes, with no correction. The electrons' responses are plain r²SCAN's. The spectrum is of independent electrons on a finer mesh, with the empty bands raised by HSE06's shift. Tauc's line is fitted where α is 30,000 to 200,000 per cm, and no gap is given where it ends well below the cells' lowest transitions. The index is at 633 nm, from ε∞ in a finite field, with that spectrum's dispersion.", "check_against_measurements": {"summary": "Against measurements on dense films and bulk glasses of oxides and oxynitrides, this method's mean error, and its root-mean-square error in a change, were: density 1% low and 5% (45 cases); Young's modulus 18% low and 21% (29 cases); index 1% high and 3% (34 cases); dielectric constant κ 3% low and 37% (76 cases); Tauc gap 13% low and 23% (31 cases, and 1 with no value). Over amorphous materials of all sorts, they were 1% high and 2% for 50 bond lengths, and 1% high and 13% for 53 coordination numbers. No formation energy or thermal conductivity was compared.", "properties": {"density": {"bar": "met", "least_change_taken_as_resolved": "12%"}, "Young's modulus": {"bar": "missed, with an error in a change of 21% (23% among films), against a bar of 11% and 64% for predicting no change", "least_change_taken_as_resolved": "26%"}, "refractive index": {"bar": "missed, with an error in a change of 4.1% among films, against a bar of 3.5% and 19% for predicting no change", "least_change_taken_as_resolved": "7%"}, "dielectric constant κ": {"bar": "missed, with an error in a change of 37% (45% among films), against a bar of 15% and 90% for predicting no change", "least_change_taken_as_resolved": "57%"}, "Tauc gap": {"bar": "missed, with an error in a change of 23%, against a bar of 9% and 39% for predicting no change", "least_change_taken_as_resolved": "26%"}, "mean bond length": {"bar": "missed, with an error in a change of 2.7% among films, against a bar of 2% and 22% for predicting no change", "least_change_taken_as_resolved": "4%"}, "mean coordination number": {"bar": "missed, with an error in a change of 13% (15% among films), against a bar of 10% and 69% for predicting no change", "least_change_taken_as_resolved": "17%"}}}, "atoms_in_the_cell": {"Hf": 8, "Nb": 2, "O": 67, "Ta": 16, "Zr": 3}, "density_g_per_cm3": 7.295, "youngs_modulus_gpa": 91.526, "mean_coordination": 5.793, "mean_bond_length_angstrom": 2.005, "formation_energy_ev_per_atom": -3.227, "static_dielectric_constant": 17.538, "refractive_index": 2.074, "tauc_gap_ev": 4.716, "bulk_modulus_gpa": 71.016, "shear_modulus_gpa": 35.608, "electronic_dielectric_constant": 4.138, "hse06_gap_between_levels_at_gamma_ev": 4.616, "failures": [], "structure_from_the_learned_potential": {"cubic_cell_side_angstrom": 11.06, "positions_angstrom": {"Hf": [[5.618, 2.335, 9.377], [3.159, 6.241, 1.512], [2.983, 1.645, 3.676], [0.296, 7.639, 5.108], [10.828, 7.726, 1.727], [9.863, 2.199, 1.917], [5.265, 1.31, 6.103], [5.785, 6.117, 9.952]], "Nb": [[0.058, 4.938, 0.037], [2.248, 2.016, 11.024]], "O": [[10.974, 5.59, 9.389], [6.985, 6.437, 7.983], [0.088, 1.463, 0.427], [1.826, 2.239, 8.974], [7.477, 7.611, 10.375], [8.002, 4.021, 6.377], [9.564, 7.014, 5.614], [10.785, 9.136, 3.77], [6.43, 9.644, 1.36], [3.39, 9.744, 7.948], [4.093, 5.964, 10.887], [6.468, 9.059, 6.935], [9.692, 0.145, 2.106], [7.251, 1.573, 10.192], [6.109, 5.256, 5.19], [6.218, 4.256, 9.274], [3.857, 6.774, 5.486], [5.391, 8.052, 9.09], [8.049, 3.014, 2.054], [10.223, 0.631, 8.986], [10.031, 4.276, 4.837], [9.631, 3.717, 0.252], [0.017, 3.717, 2.452], [1.199, 6.394, 0.847], [2.427, 4.143, 7.129], [9.225, 7.453, 8.344], [10.456, 7.858, 10.677], [4.596, 10.393, 5.589], [9.113, 10.416, 10.769], [8.188, 1.555, 7.552], [7.96, 5.618, 3.097], [7.983, 9.836, 3.95], [6.889, 0.343, 5.476], [1.982, 0.177, 10.577], [1.24, 0.188, 7.087], [5.426, 2.872, 7.35], [4.899, 6.193, 2.626], [8.897, 8.372, 1.784], [9.941, 0.002, 5.815], [5.347, 0.533, 8.364], [6.94, 9.955, 9.55], [2.097, 0.098, 4.502], [3.982, 0.063, 2.539], [2.421, 4.985, 2.934], [3.221, 8.221, 1.822], [9.62, 1.67, 4.006], [1.329, 5.862, 5.537], [2.441, 2.083, 1.808], [1.546, 3.839, 11.017], [3.253, 1.349, 6.535], [2.053, 8.673, 5.567], [1.742, 6.973, 8.152], [0.225, 6.558, 3.366], [9.768, 5.965, 1.164], [5.201, 8.812, 3.646], [6.794, 5.36, 0.482], [0.413, 9.537, 9.211], [4.72, 2.143, 4.422], [0.583, 9.529, 1.158], [4.078, 2.264, 10.579], [8.726, 9.875, 7.925], [10.954, 2.56, 6.886], [4.314, 9.964, 10.923], [4.436, 5.699, 7.852], [6.935, 7.616, 4.924], [1.7, 2.991, 4.679], [11.013, 8.619, 7.02]], "Ta": [[2.708, 10.294, 6.095], [0.173, 10.682, 10.865], [2.776, 5.994, 6.971], [8.282, 0.466, 9.042], [5.302, 6.763, 4.317], [4.518, 9.582, 1.83], [9.625, 10.646, 3.882], [0.889, 4.564, 3.93], [7.926, 9.087, 0.425], [10.982, 7.551, 8.943], [4.814, 9.862, 9.138], [7.479, 8.272, 8.372], [6.413, 9.58, 5.091], [8.227, 4.795, 1.448], [1.754, 2.372, 7.194], [10.639, 10.394, 7.492]], "Zr": [[6.194, 4.723, 7.177], [9.312, 2.472, 5.887], [8.435, 5.592, 5.016]]}}, "structure_relaxed_by_dft": {"cubic_cell_side_angstrom": 11.005, "positions_angstrom": {"Hf": [[5.621, 2.357, 9.33], [3.101, 6.212, 1.46], [3.036, 1.629, 3.632], [0.291, 7.592, 5.148], [10.727, 7.679, 1.799], [9.815, 2.215, 1.912], [5.288, 1.328, 6.054], [5.709, 6.074, 9.836]], "Nb": [[0.034, 4.855, 0.131], [2.241, 2.028, 10.949]], "O": [[10.847, 5.62, 9.48], [6.917, 6.428, 7.743], [0.105, 1.584, 0.391], [1.826, 2.206, 8.9], [7.403, 7.447, 10.208], [7.926, 3.96, 6.322], [9.497, 7.004, 5.636], [10.772, 9.033, 3.749], [6.431, 9.35, 1.225], [3.399, 9.749, 7.856], [4.034, 5.933, 10.79], [6.428, 9.109, 6.873], [9.958, 0.129, 2.048], [7.222, 1.575, 10.2], [6.12, 5.235, 5.099], [6.288, 4.249, 9.16], [3.875, 6.702, 5.5], [5.347, 8.005, 8.98], [7.983, 3.004, 2.12], [10.157, 0.648, 8.979], [9.966, 4.237, 4.803], [9.507, 3.684, 0.252], [0.019, 3.728, 2.399], [1.125, 6.439, 0.83], [2.421, 4.131, 7.121], [9.169, 7.349, 8.269], [10.02, 7.932, 10.686], [4.61, 10.382, 5.475], [9.018, 10.422, 10.782], [8.121, 1.532, 7.532], [7.855, 5.651, 3.079], [7.983, 9.84, 3.838], [6.92, 0.399, 5.393], [1.928, 0.179, 10.586], [1.254, 0.168, 7.03], [5.301, 2.881, 7.326], [4.816, 6.13, 2.606], [8.802, 8.298, 1.917], [9.921, 10.939, 5.784], [5.424, 0.547, 8.302], [6.922, 9.852, 9.506], [2.064, 0.084, 4.411], [4.108, 0.09, 2.528], [2.366, 4.978, 2.913], [3.26, 8.19, 1.746], [9.561, 1.626, 3.963], [1.312, 5.818, 5.559], [2.473, 2.078, 1.798], [1.624, 3.894, 10.989], [3.257, 1.332, 6.446], [2.063, 8.598, 5.569], [1.69, 6.922, 8.205], [0.183, 6.487, 3.412], [9.689, 5.915, 1.207], [5.193, 8.745, 3.594], [6.662, 5.29, 0.48], [0.33, 9.499, 9.296], [4.747, 2.212, 4.402], [0.662, 9.376, 1.161], [4.072, 2.281, 10.501], [8.711, 9.799, 7.907], [10.875, 2.505, 6.838], [4.296, 9.992, 10.819], [4.397, 5.677, 7.926], [6.932, 7.614, 4.896], [1.7, 2.951, 4.69], [11.004, 8.556, 7.1]], "Ta": [[2.718, 10.258, 6.011], [0.114, 10.667, 10.98], [2.752, 5.984, 7.008], [8.207, 0.444, 9.045], [5.276, 6.751, 4.265], [4.565, 9.537, 1.745], [9.658, 10.587, 3.855], [0.878, 4.537, 3.955], [8.037, 8.856, 0.353], [10.851, 7.542, 8.985], [4.825, 9.829, 9.05], [7.426, 8.203, 8.256], [6.42, 9.562, 5.003], [8.109, 4.77, 1.453], [1.744, 2.352, 7.109], [10.605, 10.357, 7.532]], "Zr": [[6.114, 4.687, 7.071], [9.209, 2.407, 5.863], [8.382, 5.578, 4.99]]}}, "run_times": ["melt and quench on the learned potential PET-MAD-S 1.6 (with VASP's single points, to correct its pressure), 6 runs (96 to 103 atoms): 5,649 to 7,547 s each on 4 vCPUs (AMD EPYC).", "r²SCAN+rVV10 relaxation in VASP, 6 runs (96 to 103 atoms): 512 to 1,317 s each on 16 vCPUs (AMD EPYC, Intel Xeon).", "r²SCAN response to a field in VASP, 4 runs (96 to 103 atoms): 1,163 to 2,489 s each on 16 vCPUs (AMD EPYC, Intel Xeon).", "r²SCAN+rVV10 force constants in VASP, 4 runs (96 to 103 atoms): 473 to 1,091 s each on 16 vCPUs (AMD EPYC, Intel Xeon).", "r²SCAN+rVV10 elastic constants in VASP, 6 runs (96 to 103 atoms): 1,268 to 1,476 s each on 16 vCPUs (AMD EPYC, Intel Xeon).", "HSE06 levels in VASP, 4 runs (96 to 103 atoms): 218 to 370 s each on 16 vCPUs (AMD EPYC, Intel Xeon).", "r²SCAN optical spectrum in VASP, 4 runs (96 to 103 atoms): 590 to 876 s each on 16 vCPUs (AMD EPYC, Intel Xeon)."]}